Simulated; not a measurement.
{"formula": "Rh8SnSb2", "space_group": "Immm", "property": "Bader charges", "method": {"name": "r²SCAN, with Bader's analysis of the density", "program": "our DFT code", "known_error": "In our tests on over 100 crystals, our DFT code's and VASP's mean charges of an element differed by 0.01 e in the median, and by about 0.3 e at most, in perchlorates, where our DFT code's match a calculation with all the electrons."}, "notes": ["Sites are numbered by element in the order of the structure's list, and are given only where an element's atoms differ by 0.05 e or more.", "A Bader charge is not an oxidation state: in a salt it's usually smaller, and in an alloy it also counts how the atoms share the space.", "Our own script averages the atoms' charges, and gives any maximum of the density on a bond between two like atoms of a non-metal or metalloid to those atoms.", "Electrons between the atoms, as in an electride, count as an atom's unless the density has a maximum there.", "The values leave out spin–orbit coupling."], "values": {"mean_charges_e": {"Rh": -0.26, "Sn": 0.9, "Sb": 0.59}, "charges_of_unlike_sites_e": {"Rh1": -0.33, "Rh2": -0.17, "Rh3": -0.27}, "mean_basin_volumes_Å3": {"Rh": 15.9, "Sn": 14.0, "Sb": 17.6}}, "structure": {"cell": {"a": 3.979, "b": 7.356, "c": 12.073}, "sites": [["Rh", "4g", 0, 0.2479, 0], ["Rh", "4i", 0, 0, 0.167], ["Rh", "8l", 0, 0.2507, 0.3299], ["Sn", "2b", 0, 0.5, 0.5], ["Sb", "4j", 0.5, 0, 0.3417]], "relaxed_in": "r²SCAN", "starting_structure": "a calculated one from the Alexandria database"}, "ground_state": {"method": "r²SCAN", "program": "our DFT code", "energy_above_hull_meV_per_atom": 51, "magnetic_order": "none"}, "run_times": {"this_property": ["Our DFT code, r²SCAN single point with Bader charges (11 atoms, 540 k-points): 22 s on 4 vCPUs (AMD EPYC)."]}}